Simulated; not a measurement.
{"formula": "CaPdPtIn", "space_group": "F-43m", "property": "relaxed structure and formation energy", "method": {"name": "r²SCAN", "program": "our DFT code", "known_error": "On alloys and other crystals with few anions or none in our tests, it missed measured formation enthalpies by 0.05 eV per atom and volumes by 1.5% on average. Its competing phases and elements may have used any of our builds. Put on one zero, their energies agreed within 0.13 meV per atom in nine of ten, but about one magnetic run in fifty ended in another state."}, "notes": ["A learned potential took the relaxation's first steps, and DFT finished it. No distortion of lower symmetry was looked for, except any that an order of spins or orbitals brings, so the crystal may be unstable against one.", "The values with spin–orbit coupling rest on a further run, with no atom moved. All the others leave it out. In our tests on six compounds, our DFT code and VASP differed by 0.01 eV per atom on average in the coupling's effect on the formation energy.", "The hull is built from a list of measured and predicted phases of these elements, in the same method. Most of those were relaxed by a learned potential and then loosely by DFT, which in a few left the potential's cell as it was.", "In our tests the cohesive energies of 22 transition metals missed by 0.4 eV per atom on average, and a compound carries its elements' errors in proportion.", "The states at the Fermi level are averaged over about 0.1 eV.", "Our list of phases has no other structure of this formula, so none was compared."], "values": {"formation_energy_eV_per_atom": -0.734, "energy_above_hull_meV_per_atom": 116, "cohesive_energy_eV_per_atom": 4.3, "band_gap_eV": 0.0, "states_at_fermi_level_per_eV_per_atom": 0.44, "unenhanced_sommerfeld_coefficient_mJ_per_K2_per_mol_of_atoms": 1.03, "density_g_per_cm3": 10.01, "volume_Å3_per_atom": 18.92, "magnetic_order": "none", "formation_energy_with_spin_orbit_eV_per_atom": -0.707, "band_gap_with_spin_orbit_eV": 0.0, "states_at_fermi_level_with_spin_orbit_per_eV_per_atom": 0.44, "dimensions_of_bonding": 3, "is_polar": false, "nearest_neighbours_Å": {"Ca–Pd": 2.91, "Ca–Pt": 2.91, "Pd–In": 2.91}, "neighbours": {"Ca": "4 Pd at 2.91 Å, 4 Pt at 2.91 Å and 6 In at 3.36 Å", "Pd": "4 Ca at 2.91 Å, 4 In at 2.91 Å and 6 Pt at 3.36 Å", "Pt": "4 Ca at 2.91 Å, 4 In at 2.91 Å and 6 Pd at 3.36 Å", "In": "4 Pd at 2.91 Å, 4 Pt at 2.91 Å and 6 Ca at 3.36 Å"}, "lowest_mixture_of_other_formulas": [{"formula": "CaPd3In2", "space_group": "P6mm", "share_of_atoms": 0.5, "formation_energy_eV_per_atom": -0.715, "structure_is_from": "our own calculations"}, {"formula": "CaPt2", "space_group": "Fd-3m", "share_of_atoms": 0.25, "formation_energy_eV_per_atom": -1.024, "structure_is_from": "the Materials Project"}, {"formula": "CaPtIn", "space_group": "Pnma", "share_of_atoms": 0.25, "formation_energy_eV_per_atom": -0.944, "structure_is_from": "the Materials Project"}], "energy_above_that_mixture_meV_per_atom": 116}, "structure": {"cell": {"a": 6.715}, "sites": [["Ca", "4a", 0, 0, 0], ["Pd", "4c", 0.25, 0.25, 0.25], ["Pt", "4d", 0.75, 0.75, 0.75], ["In", "4b", 0.5, 0.5, 0.5]], "relaxed_in": "r²SCAN", "before_relaxation": {"source": "a calculated one from the Alexandria database", "space_group": "F-43m", "cell": {"a": 6.772}, "sites": [["Ca", "4a", 0, 0, 0], ["Pd", "4c", 0.25, 0.25, 0.25], ["Pt", "4d", 0.75, 0.75, 0.75], ["In", "4b", 0.5, 0.5, 0.5]]}}, "notes_on_the_results": {"notes": ["The formation energy is relative to fcc Ca, fcc Pd (ferromagnetic in r²SCAN, unlike the real metal; the moments lower that metal by about 10 meV per Pd atom), fcc Pt and tetragonal In.", "No lower state came from starting with parallel or opposed spins."]}, "run_times": {"relaxation_and_ground_state": ["The learned potential PET-MAD, first guess at the structure, which DFT may not use (4 atoms): 17 s on 4 vCPUs (AMD EPYC).", "Our DFT code, r²SCAN single point, 8 runs: from 5 s (4 atoms, 432 k-points, light settings) to 30 s (8 atoms, 256 k-points, spin-polarised, light settings) on 4 vCPUs (Intel Xeon), summing to 1.7 min.", "Our DFT code, r²SCAN relaxation, 2 runs (4 atoms, 4 steps): 11 s (8×8×8 k-mesh) and 24 s (14×14×14 k-mesh) on 4 vCPUs (Intel Xeon).", "Our DFT code, r²SCAN single point with band energies (4 atoms, 9×9×9 k-mesh, bands at 108 k-points): 18 s on 4 vCPUs (Intel Xeon).", "Our DFT code, r²SCAN single point with density of states (4 atoms, 12×12×12 k-mesh): 17 s on 4 vCPUs (Intel Xeon).", "Our DFT code, r²SCAN+SOC single point with density of states (4 atoms, 12×12×12 k-mesh): 8 s on 16 vCPUs (AMD EPYC).", "Together these used 15 vCPU-minutes."]}}